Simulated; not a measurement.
{"material": "amorphous SiO₂/largely crystalline HfO₂ with an oxide layer of 75% W and 25% Nb", "family": "dipole layers between amorphous silica and largely crystalline hafnia", "design": {"dopant": "W", "codopant": "Nb", "share": 25}, "added_cations_1e14_per_cm2": {"Nb": 1.81, "W": 5.44}, "method": "Learned potentials made this structure. NEP89 quenched the two films, and PET-MAD relaxed them, and then, with every mass set to 25 u, melted the middle of the stack at 5000 K, held it at 3200 K for 4.5 ps, cooled it to 1400 K in 9 ps and then to 100 K, and relaxed it. r²SCAN at 500 eV (PAW, Γ point, dipole correction) then relaxed it for up to 12 steps, towards 0.12 eV/Å. Atoms tagged 0 stayed where the potentials put them, and those tagged 2 moved as one body. The undoped stacks' and crystalline oxides' values were calculated beforehand in the DFT code, with the same PAW files. A threshold shift is the vacuum step of a blank, which is the same stack with a layer of HfO₂, less this stack's.", "check_against_measurements": "This method missed its check: for six elements, differences between mean shifts were 0.32 V off, where 0.25 was allowed and predicting no change gives 0.44. That supports a large change's direction, and not its size. The other quantities are unchecked. No measured shift was compared for Nb. No measured shift was compared for W.", "limits": "There is no silicon channel, gate metal or fixed charge, and the layer was put at the interface by hand. The potentials have no explicit long-range electrostatics. PET-MAD's energies favour large dipoles more than r²SCAN's do, so it probably exaggerates differences between layers. The slab's free faces can set its gap. The melt's height is fixed by an assumed volume for each oxide, which the added thickness mostly repeats.", "note": "This is one small glass. Its step scatters from glass to glass by 0.6 to 1.2 V, depending on the layer, so only the mean of many is a prediction. A state's shares are as the DFT code divides it among the atoms, and another division would give other shares.", "zero_of_the_shifts": "The blank only adds HfO₂ to HfO₂, which should shift nothing, yet its vacuum step lies 0.26 ± 0.05 V from that of the stack with no layer, for an unknown cause. So the zero of these shifts is unsure by about that much, and those from the blank were mostly more negative than the measured ones. This layer's mean shift is negative from the blank and positive from the stack with no layer, so the calculation doesn't show which way it moves a threshold.", "threshold_shift_of_all_cells_V": {"mean": -0.154, "standard_error": 0.077, "cells": 127, "mean_from_the_stack_with_no_layer": 0.11}, "r2SCAN": {"vacuum_step_hafnia_less_silica_eV": -1.189, "slab_gap_eV": 2.981, "highest_filled_state_shares": {"Si": 0.0, "O": 0.95, "Hf": 0.04, "W": 0.0, "Nb": 0.0}, "lowest_empty_state_shares": {"Si": 0.02, "O": 0.37, "Hf": 0.0, "W": 0.49, "Nb": 0.13}, "threshold_shift_V": -0.052, "largest_force_left_eV_per_angstrom": 0.143, "dopants": {"Nb": {"effective_coordination_number": 5.15, "oxygen_bond_angstrom": 1.963, "share_of_its_oxygens_on_Si": 0.08, "share_of_its_oxygens_on_Hf": 0.33}, "W": {"effective_coordination_number": 4.54, "oxygen_bond_angstrom": 1.836, "share_of_its_oxygens_on_Si": 0.2, "share_of_its_oxygens_on_Hf": 0.24}}, "Si_O_Si_bridges": 45, "oxygens_on_one_Si": 6, "O_O_bonds": 0}, "structure_from_the_learned_potentials": {"cell_angstrom": [10.5, 10.5, 31.0], "elements": "Si Si O O O O Si Si O Si Si Si O O Si O O O O O Si Si Si O Si Si O O Si Si O Si O O O O O Si Si O O O O O O O O O O O Si O Si O O O Si O O O Si O O O O O O O O Si Si O O O O O Hf Hf Hf O O O Hf O O O O O Hf O Hf O Hf O O O O Hf O O Hf O Hf Hf Hf O O Hf Hf O Hf O O O O O Hf O O O O O Hf Hf Hf O Hf O Hf O O O O O O Hf O O O O O Hf O Hf O W O O O O O W O O O O O W O O O O O Nb O O O O O Nb O W W W O", "tags": "1110111010001000001010101001111100010000111001100100101001011110011001011121111112121222212121211222122211121122221211122121211222111122222211211111111111111111111111111111111", "positions_angstrom": [[1.174, 0.712, 12.136], [7.941, 1.158, 9.429], [2.336, 5.822, 9.829], [2.651, 1.291, 7.462], [8.255, 8.286, 15.743], [8.488, 8.916, 12.215], [3.745, 9.906, 12.884], [8.625, 1.405, 6.353], [6.31, 7.523, 12.741], [2.862, 2.906, 7.393], [1.826, 6.92, 8.746], [10.411, 3.842, 6.303], [2.451, 0.357, 13.108], [6.499, 3.457, 7.626], [7.624, 4.631, 7.67], [4.256, 3.054, 6.472], [7.015, 5.874, 6.846], [8.949, 10.359, 5.93], [6.414, 2.653, 17.543], [7.37, 8.236, 5.805], [8.861, 10.486, 12.111], [3.783, 0.12, 7.5], [3.157, 4.447, 10.216], [3.461, 9.398, 6.469], [7.648, 7.631, 11.793], [7.291, 8.768, 9.011], [8.755, 1.414, 7.996], [2.394, 3.369, 14.461], [6.231, 1.31, 13.325], [8.446, 4.919, 10.755], [6.407, 2.033, 14.776], [9.761, 4.595, 14.538], [2.096, 7.242, 5.6], [6.136, 8.044, 8.121], [7.091, 1.838, 5.867], [0.153, 4.656, 13.182], [9.135, 4.276, 7.216], [0.604, 6.722, 6.087], [6.324, 7.329, 6.657], [3.176, 3.6, 8.851], [0.605, 2.212, 12.176], [10.372, 10.418, 12.685], [7.709, 0.763, 12.941], [7.843, 4.937, 9.234], [9.776, 2.42, 5.721], [7.124, 7.916, 10.321], [1.685, 8.342, 9.573], [1.421, 3.504, 6.886], [3.222, 7.095, 7.922], [5.134, 0.108, 13.316], [3.409, 7.758, 6.444], [8.639, 8.682, 8.052], [6.076, 3.261, 11.013], [4.869, 7.239, 5.936], [3.633, 9.259, 11.392], [10.0, 7.893, 5.822], [8.78, 8.806, 6.403], [1.656, 0.239, 10.636], [7.026, 10.352, 9.259], [6.88, 2.299, 9.931], [0.6, 3.79, 11.871], [9.908, 5.615, 18.331], [2.143, 3.966, 11.389], [5.224, 0.85, 7.276], [3.758, 9.966, 8.961], [7.264, 4.197, 11.602], [4.758, 4.141, 10.591], [0.204, 5.249, 5.466], [0.657, 6.54, 7.704], [2.662, 9.557, 10.102], [5.748, 2.313, 6.754], [8.954, 0.724, 10.642], [6.152, 0.734, 20.022], [6.23, 2.557, 21.877], [7.96, 2.443, 25.528], [8.935, 2.415, 21.742], [7.693, 5.848, 19.91], [4.817, 4.213, 21.394], [4.847, 7.679, 21.432], [3.454, 7.556, 19.883], [8.46, 7.726, 19.963], [2.71, 5.947, 25.522], [10.017, 7.691, 21.388], [10.401, 2.446, 25.471], [3.426, 8.847, 17.754], [7.962, 5.941, 25.523], [2.703, 9.446, 25.526], [10.355, 7.698, 23.514], [9.106, 7.695, 25.101], [0.984, 5.9, 21.912], [6.519, 9.442, 24.001], [0.998, 2.418, 21.714], [9.107, 0.692, 25.103], [3.583, 4.472, 19.726], [7.632, 4.189, 23.711], [9.012, 5.881, 21.52], [8.614, 4.032, 19.882], [3.853, 0.694, 25.101], [5.105, 0.693, 23.516], [7.634, 0.69, 23.715], [2.147, 2.187, 19.849], [5.106, 7.692, 23.514], [3.853, 7.696, 25.098], [3.856, 4.195, 25.103], [10.105, 0.693, 21.395], [6.236, 9.338, 21.848], [7.38, 6.207, 17.817], [1.27, 5.948, 23.995], [7.495, 9.563, 20.199], [3.702, 2.493, 21.393], [6.52, 5.942, 24.0], [7.633, 7.694, 23.713], [5.105, 4.193, 23.518], [10.357, 0.694, 23.515], [8.979, 9.477, 21.647], [10.402, 5.947, 25.468], [2.206, 5.947, 20.319], [3.814, 8.547, 13.82], [0.936, 0.495, 19.894], [2.383, 7.698, 23.707], [2.385, 0.697, 23.71], [0.951, 7.636, 19.959], [6.519, 2.44, 24.001], [7.477, 2.37, 20.276], [1.267, 9.447, 23.996], [8.843, 5.898, 14.902], [4.721, 0.691, 21.389], [10.397, 9.447, 25.47], [1.27, 2.446, 23.998], [2.708, 2.446, 25.527], [4.107, 6.0, 12.304], [3.655, 2.465, 18.29], [0.951, 4.326, 19.85], [0.431, 4.565, 15.735], [5.144, 9.442, 25.468], [9.107, 4.191, 25.098], [5.15, 2.442, 25.475], [5.152, 5.946, 25.474], [7.955, 9.443, 25.534], [2.384, 4.196, 23.711], [6.275, 6.002, 21.512], [10.094, 4.123, 21.405], [10.356, 4.192, 23.513], [2.209, 9.35, 20.216], [7.476, 9.641, 18.105], [4.711, 6.948, 13.578], [3.364, 0.509, 19.87], [4.29, 4.053, 16.204], [10.204, 9.601, 17.426], [9.11, 3.314, 17.155], [8.839, 3.272, 14.612], [8.631, 9.757, 16.785], [1.003, 9.408, 21.874], [3.684, 5.927, 21.793], [2.019, 4.835, 17.391], [3.168, 6.134, 14.754], [5.817, 7.985, 16.628], [2.672, 4.622, 15.587], [3.678, 9.363, 21.674], [5.61, 2.326, 12.241], [8.668, 0.764, 19.879], [5.854, 8.113, 19.558], [0.871, 2.544, 18.246], [4.735, 3.846, 18.116], [8.587, 6.327, 11.58], [5.781, 6.179, 14.836], [8.382, 0.93, 16.124], [9.914, 4.185, 10.786], [4.48, 5.994, 17.905], [7.336, 6.515, 16.019], [6.066, 4.067, 19.677], [4.757, 7.762, 18.048], [7.579, 2.81, 16.068], [0.196, 4.176, 17.714], [7.025, 4.5, 15.971]]}, "structure_after_r2SCAN": {"cell_angstrom": [10.5, 10.5, 31.0], "elements": "Si Si O O O O Si Si O Si Si Si O O Si O O O O O Si Si Si O Si Si O O Si Si O Si O O O O O Si Si O O O O O O O O O O O Si O Si O O O Si O O O Si O O O O O O O O Si Si O O O O O Hf Hf Hf O O O Hf O O O O O Hf O Hf O Hf O O O O Hf O O Hf O Hf Hf Hf O O Hf Hf O Hf O O O O O Hf O O O O O Hf Hf Hf O Hf O Hf O O O O O O Hf O O O O O Hf O Hf O W O O O O O W O O O O O W O O O O O Nb O O O O O Nb O W W W O", "tags": "1110111010001000001010101001111100010000111001100100101001011110011001011121111112121222212121211222122211121122221211122121211222111122222211211111111111111111111111111111111", "positions_angstrom": [[1.269, 0.611, 12.168], [7.977, 1.132, 9.429], [2.379, 5.833, 9.83], [2.651, 1.291, 7.462], [8.341, 7.828, 15.419], [8.593, 8.844, 12.17], [3.815, 9.708, 12.883], [8.625, 1.405, 6.353], [6.422, 7.44, 12.77], [2.862, 2.906, 7.393], [1.826, 6.92, 8.746], [10.411, 3.842, 6.303], [2.514, 0.158, 13.144], [6.499, 3.457, 7.626], [7.624, 4.631, 7.67], [4.256, 3.054, 6.472], [7.015, 5.874, 6.846], [8.949, 10.359, 5.93], [6.78, 1.991, 17.456], [7.37, 8.236, 5.805], [8.947, 10.411, 12.025], [3.783, 0.12, 7.5], [3.198, 4.449, 10.204], [3.461, 9.398, 6.469], [7.711, 7.581, 11.773], [7.291, 8.768, 9.011], [8.755, 1.414, 7.996], [2.717, 3.369, 14.181], [6.282, 1.179, 13.229], [8.475, 4.868, 10.75], [6.569, 1.766, 14.714], [10.05, 4.188, 14.593], [2.096, 7.242, 5.6], [6.136, 8.044, 8.121], [7.091, 1.838, 5.867], [0.291, 4.499, 13.2], [9.135, 4.276, 7.216], [0.604, 6.722, 6.087], [6.324, 7.329, 6.657], [3.176, 3.6, 8.851], [0.737, 2.123, 12.164], [10.424, 10.367, 12.68], [7.744, 0.691, 12.753], [7.843, 4.937, 9.234], [9.776, 2.42, 5.721], [7.148, 7.907, 10.32], [1.674, 8.335, 9.559], [1.421, 3.504, 6.886], [3.222, 7.095, 7.922], [5.2, -0.025, 13.195], [3.409, 7.758, 6.444], [8.639, 8.682, 8.052], [6.104, 3.232, 11.027], [4.869, 7.239, 5.936], [3.65, 9.099, 11.378], [10.0, 7.893, 5.822], [8.78, 8.806, 6.403], [1.736, 0.19, 10.66], [7.026, 10.352, 9.259], [6.944, 2.285, 9.952], [0.664, 3.692, 11.839], [10.112, 4.963, 18.354], [2.179, 3.941, 11.344], [5.224, 0.85, 7.276], [3.758, 9.966, 8.961], [7.288, 4.175, 11.612], [4.797, 4.118, 10.577], [0.204, 5.249, 5.466], [0.657, 6.54, 7.704], [2.7, 9.498, 10.106], [5.748, 2.313, 6.754], [9.062, 0.638, 10.554], [6.646, 0.016, 19.909], [6.705, 1.831, 21.765], [8.465, 1.705, 25.411], [9.419, 1.663, 21.676], [8.271, 5.099, 19.701], [5.322, 3.524, 21.264], [5.368, 6.956, 21.333], [3.953, 6.794, 19.826], [8.926, 7.013, 19.88], [3.215, 5.21, 25.404], [10.506, 6.971, 21.276], [10.906, 1.708, 25.354], [3.664, 8.195, 17.866], [8.467, 5.204, 25.406], [3.208, 8.709, 25.408], [10.86, 6.961, 23.397], [9.611, 6.957, 24.983], [1.479, 5.161, 21.805], [7.024, 8.705, 23.883], [1.498, 1.698, 21.556], [9.612, -0.046, 24.986], [4.07, 3.785, 19.589], [8.137, 3.452, 23.594], [9.508, 5.138, 21.376], [9.142, 3.229, 19.77], [4.358, -0.044, 24.984], [5.61, -0.045, 23.399], [8.14, -0.047, 23.597], [2.634, 1.448, 19.698], [5.611, 6.954, 23.397], [4.358, 6.958, 24.98], [4.361, 3.457, 24.985], [10.615, -0.05, 21.275], [6.752, 8.604, 21.739], [7.674, 5.823, 17.772], [1.775, 5.21, 23.877], [8.0, 8.845, 20.067], [4.192, 1.795, 21.218], [7.025, 5.204, 23.882], [8.139, 6.956, 23.595], [5.61, 3.456, 23.4], [10.862, -0.044, 23.398], [9.476, 8.758, 21.536], [10.907, 5.209, 25.351], [2.684, 5.227, 20.209], [3.986, 8.374, 13.842], [1.425, -0.228, 19.728], [2.888, 6.961, 23.589], [2.89, -0.04, 23.592], [1.435, 6.906, 19.841], [7.024, 1.702, 23.884], [7.971, 1.627, 20.197], [1.772, 8.71, 23.878], [9.168, 5.451, 15.091], [5.213, -0.015, 21.267], [10.903, 8.71, 25.353], [1.775, 1.709, 23.88], [3.213, 1.709, 25.409], [4.22, 5.893, 12.402], [4.114, 1.811, 18.14], [1.343, 3.672, 19.716], [0.763, 3.999, 15.72], [5.649, 8.705, 25.351], [9.612, 3.454, 24.981], [5.655, 1.705, 25.357], [5.657, 5.209, 25.357], [8.46, 8.706, 25.416], [2.889, 3.458, 23.594], [6.769, 5.31, 21.359], [10.566, 3.379, 21.318], [10.861, 3.455, 23.395], [2.734, 8.632, 20.049], [8.078, 8.977, 17.962], [4.905, 6.75, 13.684], [3.863, -0.184, 19.734], [4.467, 3.511, 16.132], [10.595, 9.038, 16.723], [9.446, 2.722, 17.058], [9.079, 2.894, 14.531], [8.925, 9.224, 16.44], [1.501, 8.692, 21.737], [4.17, 5.186, 21.702], [2.257, 4.433, 17.41], [3.518, 5.946, 14.999], [6.0, 7.511, 16.499], [2.952, 4.323, 15.568], [4.18, 8.657, 21.526], [5.637, 2.284, 12.246], [9.174, 0.048, 19.778], [6.239, 7.59, 19.416], [1.301, 1.943, 18.09], [5.187, 3.201, 17.973], [8.653, 6.284, 11.542], [6.098, 5.73, 14.653], [8.564, 0.427, 15.874], [9.928, 4.091, 10.805], [4.923, 5.38, 17.805], [7.556, 6.023, 15.961], [6.57, 3.399, 19.55], [5.09, 7.163, 17.998], [7.889, 2.322, 15.973], [0.542, 3.571, 17.725], [7.245, 4.019, 16.052]]}, "run_times": ["melt and quench of 2 cells with the learned potential PET-MAD, 64 runs (175 atoms): 2,221 to 6,387 s each on 4 vCPUs (AMD EPYC, Intel Xeon).", "r²SCAN relaxation, 128 runs (175 atoms): 112 to 1,471 s each on 16 vCPUs (AMD EPYC, Intel Xeon).", "HSE06 single point, 4 runs (175 atoms): 628 to 1,194 s each on 16 vCPUs (AMD EPYC, Intel Xeon)."]}